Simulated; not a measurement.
{"formula": "SbTeBr", "space_group": "P3m1", "property": "effective masses", "method": {"name": "r²SCAN+rVV10 without spin–orbit coupling or phonons, as the bare bands' conductivity masses, averaged over each edge's carriers at 300 K", "program": "The DFT code and BoltzTraP2 26.3.1", "known_error": "In our tests against HSE06 with spin–orbit coupling, r²SCAN's mean masses were 8% off for the electrons of 12 semiconductors and 13% off for the holes of nine, which were mostly too light."}, "notes": ["A carrier's mass is the harmonic mean over directions.", "The distance to the next band is the least at one k-point, among the states within 0.1 eV of the edge.", "Spin–orbit coupling on its heavy atoms can change the masses markedly.", "The remaining notes are on the crystal's structure and ground state.", "With spin–orbit coupling a gap in r²SCAN+rVV10 is usually too narrow, so it needn't be nearer the real one than the gap without."], "caution": "The crystal's structure or ground state is in some doubt; see the notes after the results.", "structure": {"cell": {"a": 4.18, "c": 6.572}, "sites": [["Sb", "1a", 0, 0, 0], ["Te", "1b", "1/3", "2/3", 0.2598], ["Br", "1c", "2/3", "1/3", 0.7159]], "relaxed_in": "r²SCAN+rVV10", "starting_structure": "a calculated one, made by putting other elements into a structure from the Materials Project or the Crystallography Open Database and relaxing it with the learned potential PET-OMat"}, "values": {"electron_mass_mₑ": 0.21, "electron_masses_by_direction_mₑ": {"in the ab plane": 0.16, "along c": 0.57}, "electron_density_of_states_mass_mₑ": 0.23, "effective_density_of_conduction_states_at_300_K_per_cm3": 2.7e+18, "conduction_bottom_at": "A", "distance_to_the_next_conduction_band_eV": 0.62, "hole_mass_mₑ": 0.6, "hole_masses_by_direction_mₑ": {"in the ab plane": 0.8, "along c": 0.4}, "hole_density_of_states_mass_mₑ": 0.74, "effective_density_of_valence_states_at_300_K_per_cm3": 1.6e+19, "valence_top_at": "A", "distance_to_the_next_valence_band_eV": 1.15}, "ground_state": {"method": "r²SCAN+rVV10", "program": "dft", "energy_above_hull_meV_per_atom": 0, "magnetic_order": "none"}, "notes_on_the_results": {"notes": ["The remaining notes are on the crystal's structure and ground state.", "At its size, the gap in r²SCAN+rVV10 is typically 20 to 40% too narrow, by our tests, and can be under half the real one."]}, "run_times": {"this_property": ["r²SCAN+rVV10 single point with band energies, 5 runs (3 atoms, 288 k-points): from 7 s (bands at 80 k-points) to 17 s (bands at 219 k-points) on 4 vCPUs, summing to 69 s.", "BoltzTraP2, band interpolation and Boltzmann transport (3 atoms, 2 bands, 487 irreducible k-points): 8 s on 4 vCPUs (Intel Xeon).", "Together these used 5.1 vCPU-minutes."]}}